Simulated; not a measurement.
{"formula": "Ta2S3", "space_group": "P2_1/m", "property": "electric field gradients and quadrupole couplings", "method": {"name": "r²SCAN", "program": "dft", "known_error": "In our tests on 74 crystals, 83 quadrupole couplings of various elements lay typically 10% from the measured ones, and within 25% four times in five, though small ones can be far off."}, "notes": ["The gradients are for atoms at rest. Vzz is the tensor's principal value of largest size. A coupling is the size of eQVzz/h, for the isotope's tabulated quadrupole moment Q (Stone, IAEA, INDC(NDS)-0833, 2021). A site's number counts its element's sites in the structure's order.", "Spin–orbit coupling is left out, which can move the gradients at and beside Ta. In our tests it moved some heavy elements' by next to nothing, and Bi's in Bi₂Se₃ by over half."], "caution": "Some of these results are doubtful; see the notes after them.", "values": {"sites": {"Ta1": {"Vzz_1e21_V_per_m2": -11.5, "asymmetry": 0.89, "isotope": "181Ta", "quadrupole_coupling_size_MHz": 882, "highest_NQR_line_MHz": 173}, "Ta2": {"Vzz_1e21_V_per_m2": 5.64, "asymmetry": 0.99, "isotope": "181Ta", "quadrupole_coupling_size_MHz": 432, "highest_NQR_line_MHz": 82.9}, "S1": {"Vzz_1e21_V_per_m2": 2.77, "asymmetry": 0.56, "Vzz_axis": "along a", "isotope": "33S", "quadrupole_coupling_size_MHz": 4.65, "highest_NQR_line_MHz": 2.45}, "S2": {"Vzz_1e21_V_per_m2": -2.27, "asymmetry": 0.03, "Vzz_axis": "at 14° to its shortest bond (to Ta)", "isotope": "33S", "quadrupole_coupling_size_MHz": 3.81, "highest_NQR_line_MHz": 1.91}, "S3": {"Vzz_1e21_V_per_m2": 1.21, "asymmetry": 0.86, "Vzz_axis": "at 61° to its shortest bond (to Ta)", "isotope": "33S", "quadrupole_coupling_size_MHz": 2.03, "highest_NQR_line_MHz": 1.13}}}, "structure": {"cell": {"a": 6.217, "b": 3.326, "c": 8.853, "beta": 102.96}, "sites": [["Ta", "2e", 0.1191, 0.25, 0.1373], ["Ta", "2e", 0.3159, 0.25, 0.5072], ["S", "2e", 0.5212, 0.25, 0.3002], ["S", "2e", 0.736, 0.25, 0.0137], ["S", "2e", 0.9648, 0.25, 0.6556]], "relaxed_in": "r²SCAN", "starting_structure": "a calculated one, made by putting other elements into a structure from the Materials Project or the Crystallography Open Database and relaxing it with the learned potential PET-OMat"}, "ground_state": {"method": "r²SCAN", "program": "dft", "energy_above_hull_meV_per_atom": 64, "magnetic_order": "none"}, "notes_on_the_results": {"notes": ["By Löwdin's projections, S1's p orbital along the axis of Vzz holds 1.47 electrons, and the two across it 1.49 each on average; S2's p orbital along the axis of Vzz holds 1.50 electrons, and the two across it 1.45 each on average; S3's p orbital along the axis of Vzz holds 1.53 electrons, and the two across it 1.55 each on average. These counts move charge from anions to cations, so they compare only between sites with like neighbours, and to about 0.03 electron. In our tests an imbalance of under 0.2 electron followed the gradient poorly.", "At Ta1 and Ta2, a coarser mesh of k-points may change the gradient by up to a quarter, or by 0.04 × 10²¹ V/m² where it is small.", "Where the asymmetry is near 1, Vzz's sign and axis say little.", "The remaining notes are on the crystal's structure and ground state.", "The crystal lies 64 meV per atom above another structure of this formula, one built by analogy with a form of Ta₃NbS₆, in space group P6_322."]}, "run_times": {"this_property": ["r²SCAN single point with electric field gradients, 2 runs (10 atoms): 21 s (2,210 k-points) and 21 s (1,056 k-points) on 16 vCPUs (AMD EPYC).", "r²SCAN single point (10 atoms, 480 k-points): 13 s on 16 vCPUs (AMD EPYC).", "Together these used 15 vCPU-minutes."]}}